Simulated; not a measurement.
{"formula": "Fe(CO3)(O2)", "space_group": "P1", "property": "magnetic ordering temperature, exchange couplings and magnons", "method": {"name": "r²SCAN+U+rVV10 (U = 2.5 eV on Fe) fit to collinear orders' energies, with a classical Monte Carlo", "program": "The DFT code and UppASD 6.0.2", "known_error": "On oxides and fluorides with a U it was mostly too low, and came within a quarter of the measured ordering temperature for 7 of 9 in our first test but only 1 of 11 in a second, where it gave 0.1 to 2 times the measured one, and it was far too high for a ferromagnetic iodide."}, "notes": ["The couplings are from the energies of collinear orders, with the relaxed crystal held. 32 runs were made, in cells of up to 28 atoms. The k-meshes have 32 to 75 points.", "The magnons are from linear spin-wave theory without anisotropy.", "The Curie–Weiss temperature is much rougher than an ordering temperature, and can have the wrong sign where couplings compete.", "A coupling's neighbours are the number of such pairs that an atom of its first site has, on average.", "With the same couplings, quantum spins S would have mean-field and Curie–Weiss temperatures (S + 1)/S times as large as these classical ones.", "With a U the couplings and magnons may still be too strong. Classical spins order too low, which can hide that in the temperature.", "The remaining notes are on the crystal's structure and ground state.", "In our tests on oxides, the gap in r²SCAN with a U missed measured ones by 0.5 eV on average, and was about as often too wide as too narrow.", "r²SCAN+U+rVV10 can choose the wrong magnetic order, or give one to a crystal that really has none."], "caution": "The crystal's structure or ground state is in some doubt; see the notes after the results.", "structure": {"cell": {"a": 3.808, "b": 4.425, "c": 4.564, "alpha": 82.5, "beta": 78.27, "gamma": 88.47}, "sites": [["Fe", "1a", 0, 0, 0], ["C", "1a", 0.4916, 0.4894, 0.0027], ["O", "1a", 0.0568, -0.0061, 0.5478], ["O", "1a", 0.2974, 0.3828, 0.8462], ["O", "1a", 0.4948, 0.7866, 1.0041], ["O", "1a", 0.681, 0.3273, 0.1605], ["O", "1a", 0.8998, 0.7897, 0.4408]], "relaxed_in": "r²SCAN+U+rVV10 (U = 2.5 eV on Fe)", "starting_structure": "a calculated one from the Alexandria database"}, "values": {"neel_temperature_K": 295, "mean_field_temperature_K": 567, "curie_weiss_temperature_K": -547, "model_keeps_the_order": true, "magnon_bandwidth_meV": 75, "fastest_magnon_speed_km_per_s": 45, "slowest_magnon_speed_km_per_s": 9.6, "mean_spins_with_what_they_induce_μB": {"Fe": 4.0}, "chief_couplings": [{"pair": "Fe–Fe", "distance_Å": 3.81, "neighbours": 2, "spins": "opposed", "J_meV": -10.6}, {"pair": "Fe–Fe", "distance_Å": 4.42, "neighbours": 2, "spins": "parallel", "J_meV": 0.5}, {"pair": "Fe–Fe", "distance_Å": 4.56, "neighbours": 2, "spins": "opposed", "J_meV": -58.9}, {"pair": "Fe–Fe", "distance_Å": 5.76, "neighbours": 2, "spins": "opposed", "J_meV": -1.5}, {"pair": "Fe–Fe", "distance_Å": 5.91, "neighbours": 2, "spins": "opposed", "J_meV": -1.0}, {"pair": "Fe–Fe", "distance_Å": 6.51, "neighbours": 2, "spins": "parallel", "J_meV": -0.4}, {"pair": "Fe–Fe", "distance_Å": 6.59, "neighbours": 2, "spins": "parallel", "J_meV": -0.7}, {"pair": "Fe–Fe", "distance_Å": 7.23, "neighbours": 2, "spins": "parallel", "J_meV": 1.0}, {"pair": "Fe–Fe", "distance_Å": 7.62, "neighbours": 2, "spins": "parallel", "J_meV": 0.9}]}, "ground_state": {"method": "r²SCAN+U+rVV10", "program": "dft", "energy_above_hull_meV_per_atom": 165, "magnetic_order": "antiferromagnetic"}, "notes_on_the_results": {"notes": ["They are fitted to E = −Σ J e·e over pairs of unit vectors, so a positive J favours parallel spins. There are 13 couplings, out to 7.6 Å, which take in those of longer bonds. Of the couplings, 4 are too small to tell from none, and taken as none. The fit misses the energies by 0.50 meV per spin, where those energies span 140 meV per spin.", "All of one atom's couplings add up to: Fe +147 meV. In such a sum each counts as positive where it favours this order. In the model, parallel spins lie 144 meV per spin above this order, with the structure held.", "In the model this order is stable against every small turn, so no spiral, canting or other order lies lower.", "The remaining notes are on the crystal's structure and ground state.", "The crystal's relaxation moved far from the starting structure.", "The crystal's strongest bonds, judged by their lengths, formed layers before its relaxation, and now form a three-dimensional network."]}, "run_times": {"this_property": ["r²SCAN+U+rVV10 single point, 32 runs (spin-polarised): from 9 s (14 atoms, 60 k-points) to 23 s (28 atoms, 36 k-points) on 16 vCPUs (AMD EPYC), summing to 7.3 min.", "UppASD, classical Heisenberg Monte Carlo temperature scan with the model's ground state and spin waves (2 spins and 18 couplings per cell, supercells of some thousands of spins): 24 s on 16 vCPUs (AMD EPYC).", "Together these used 2.1 vCPU-hours."]}}